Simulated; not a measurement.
{"formula": "Cd4Al6O12S", "space_group": "I-43m", "property": "electronic permittivity and Born charges", "method": {"name": "HSE06 perturbation theory, with the ions held, on the structure from r²SCAN", "program": "dft", "known_error": "In our tests of HSE06 on 19 crystals without moments, the electronic permittivity was typically 2% from the measured one, and at worst 35% too low."}, "notes": ["The indices and the reflectance, at normal incidence, hold well below the gap and above the vibrations, and the polarisability is by Clausius and Mossotti's relation.", "Tensors have x along a and y in the plane of a and b, and a Born tensor is that of the atom at its site's listed position, with a row for each direction of the field.", "The structure's stability wasn't tested in HSE06.", "The remaining notes are on the crystal's structure and ground state.", "The gap in r²SCAN is typically 20 to 30% too narrow, by our tests."], "structure": {"cell": {"a": 8.843}, "sites": [["Cd", "8c", 0.1659, 0.1659, 0.1659], ["Al", "12d", 0.25, 0.5, 0], ["O", "24g", 0.1404, 0.1404, 0.4126], ["S", "2a", 0, 0, 0]], "relaxed_in": "r²SCAN", "starting_structure": "a calculated one from the Materials Project"}, "values": {"electronic_permittivity": 2.94, "refractive_index": 1.72, "principal_refractive_indices": [1.715, 1.715, 1.715], "birefringence": 0.0, "reflectance_below_the_gap": 0.069, "electronic_polarisability_Å3_per_formula_unit": 32.4, "electronic_permittivity_tensor": [[2.94, 0, 0], [0, 2.94, 0], [0, 0, 2.94]], "born_charges_e": [{"site": "Cd", "mean": 2.2, "tensor": [[2.2, 0.14, 0.14], [0.14, 2.2, 0.14], [0.14, 0.14, 2.2]]}, {"site": "Al", "mean": 2.58, "tensor": [[2.58, 0, 0], [0, 2.58, -0.26], [0, 0.26, 2.58]]}, {"site": "O", "mean": -1.9, "tensor": [[-1.76, 0.47, -0.01], [0.47, -1.76, -0.01], [0.09, 0.09, -2.17]]}, {"site": "S", "mean": -1.51}]}, "ground_state": {"method": "r²SCAN", "program": "dft", "energy_above_hull_meV_per_atom": 0, "magnetic_order": "none"}, "run_times": {"this_property": ["HSE06 single point (23 atoms, 2×2×2 k-mesh): 11 s on 16 vCPUs (AMD EPYC).", "HSE06 DFPT permittivity and Born charges with their ground state (23 atoms, 2×2×2 k-mesh, further k-points of its own for the field's response): 50 s on 16 vCPUs (AMD EPYC).", "Together these used 16 vCPU-minutes."]}}